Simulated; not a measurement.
{"material": "amorphous Al₂Be₂O₅ on GaN", "family": "amorphous insulators on GaN and silicon carbide", "design": {"channel": "GaN", "host": "Al", "guest": "Be", "share": 0.5, "nitrogen": 0}, "what": "one periodic stack of amorphous Al₂Be₂O₅ and GaN(0001), with two interfaces", "formula": "Al32Be32Ga120H18N120O89", "method": "Quenched from the melt with the learned potential PET-MAD, and partly relaxed in r²SCAN with the channel's inner planes held. The barriers use this stack's line-up, HSE06 edges for the channel, and dielectric-dependent PBE0 edges for the vibrating glass. The channel is two mirrored halves, whose backs are capped with hydrogen and face each other across a gap.", "check_against_measurements": {"summary": "Barriers for holes were compared with 18 photoemission values from three groups, mostly of simple oxides on GaN. A change of insulator within one group's values was 0.63 eV off, against 1.03 eV for predicting no change, but among the metal oxides alone it was hardly better than predicting no change. Barriers for electrons failed the same check (1.6 eV off, no better than no change), and oxynitrides, the interface's own dipole and the other properties are unchecked.", "properties": {"barrier for holes": {"bar": "missed, with an error in a change of 0.63 eV, where 0.5 was allowed and predicting no change gives 1.03", "least_change_taken_as_resolved": "0.65 eV"}}, "failed": {"barrier for electrons": "an error in a change of 1.63 eV, against a bar of 0.50 and 1.60 for predicting no change"}}, "known_limit": "Against 12 measured cases on GaN and SiC, ten of this method's conduction edges were within about 0.8 eV, as often high as low. MgO's was about 3 eV too low, and that of an oxide of Al and Ti 1.5 eV too high. So a change in the barrier for electrons between insulators was no better than predicting none.", "caveats": ["By our own rule, a cell is partly crystallised if its cations' strongest Bragg peak is over half a perfect crystal's. Glassy ones have 0.15 to 0.4 of it, and some lie between.", "The hybrid's gaps of these glasses can miss those of real films by about 2 eV either way. Silica's is 9.9 eV against a measured 8.9 (Afanas'ev and Stesmans, 2000), and MgO's barriers on GaN are 2.3 eV for holes and 0.1 for electrons, against a measured 1.2 and 2.8 (Supardan and colleagues, 2019)."], "against_photoemission": "This very pair wasn't compared. In the check's Al₂O₃ on GaN, the insulator's conduction edge over the channel's valence edge is 0.13 eV above the median of 3 series of measurements (whose values span 0.8 eV), and the barrier for holes is within 0.1 eV of the median of 2 series of measurements (whose values span 0.8 eV). In the check's Al₀.₆₄Ti₀.₃₆O₁.₆₈ on GaN, the insulator's conduction edge over the channel's valence edge is 1.55 eV above one group's measured value, and the barrier for holes is 0.66 eV above one group's measured value. This design may miss by another amount.", "quench_ps": 13.8, "partly_crystallised": false, "strongest_bragg_peak_of_the_cations": 0.236, "barriers_ev": {"electrons": 3.122, "holes": 1.39}, "r2scan_gap_at_one_k_point_ev": 1.548, "largest_force_left_ev_angstrom": 0.527, "structure_from_learned_potential": {"lattice_angstrom": [[9.567, 5.524, 0.0], [-9.567, 5.524, 0.0], [0.0, 0.0, 47.275]], "sites_fractional": [["Ga", 0.0085, 0.5115, 0.5949], ["Ga", 0.1753, 0.8431, 0.5951], ["Ga", 0.0033, 0.0086, 0.5919], ["Ga", 0.1645, 0.342, 0.5937], ["Ga", 0.3398, 0.6789, 0.5906], ["Ga", 0.3314, 0.1748, 0.592], ["Ga", 0.4974, 0.5124, 0.5944], ["Ga", 0.6722, 0.8402, 0.5926], ["Ga", 0.5072, 0.0108, 0.5923], ["Ga", 0.6623, 0.3438, 0.5926], ["Ga", 0.8352, 0.6704, 0.595], ["Ga", 0.8334, 0.1743, 0.5922], ["N", 0.1711, 0.677, 0.5793], ["N", 0.3386, 0.0108, 0.5798], ["N", 0.1661, 0.1761, 0.5793], ["N", 0.3324, 0.5075, 0.5795], ["N", 0.5079, 0.8434, 0.579], ["N", 0.4966, 0.3437, 0.5796], ["N", 0.6692, 0.6706, 0.5805], ["N", 0.8366, 0.0075, 0.579], ["N", 0.6686, 0.1795, 0.5798], ["N", 0.8377, 0.5052, 0.581], ["N", 0.0038, 0.8388, 0.5819], ["N", 0.9984, 0.3413, 0.5799], ["Ga", 0.1665, 0.6677, 0.5384], ["Ga", 0.3336, 0.0009, 0.5385], ["Ga", 0.1666, 0.1682, 0.5381], ["Ga", 0.3334, 0.5002, 0.5383], ["Ga", 0.5013, 0.8346, 0.5379], ["Ga", 0.4994, 0.3347, 0.5384], ["Ga", 0.6669, 0.6664, 0.5388], ["Ga", 0.8337, 0.0008, 0.538], ["Ga", 0.667, 0.1684, 0.5383], ["Ga", 0.8346, 0.5006, 0.5391], ["Ga", 0.0007, 0.8334, 0.5393], ["Ga", 0.0, 0.3348, 0.5386], ["N", 0.0, 0.5, 0.525], ["N", 0.1667, 0.8333, 0.525], ["N", 0.0, 0.0, 0.525], ["N", 0.1667, 0.3333, 0.525], ["N", 0.3333, 0.6667, 0.525], ["N", 0.3333, 0.1667, 0.525], ["N", 0.5, 0.5, 0.525], ["N", 0.6667, 0.8333, 0.525], ["N", 0.5, 0.0, 0.525], ["N", 0.6667, 0.3333, 0.525], ["N", 0.8333, 0.6667, 0.525], ["N", 0.8333, 0.1667, 0.525], ["Ga", 0.0, 0.5, 0.4836], ["Ga", 0.1667, 0.8333, 0.4836], ["Ga", 0.0, 0.0, 0.4836], ["Ga", 0.1667, 0.3333, 0.4836], ["Ga", 0.3333, 0.6667, 0.4836], ["Ga", 0.3333, 0.1667, 0.4836], ["Ga", 0.5, 0.5, 0.4836], ["Ga", 0.6667, 0.8333, 0.4836], ["Ga", 0.5, 0.0, 0.4836], ["Ga", 0.6667, 0.3333, 0.4836], ["Ga", 0.8333, 0.6667, 0.4836], ["Ga", 0.8333, 0.1667, 0.4836], ["N", 0.1667, 0.6667, 0.4701], ["N", 0.3333, 1.0, 0.4701], ["N", 0.1667, 0.1667, 0.4701], ["N", 0.3333, 0.5, 0.4701], ["N", 0.5, 0.8333, 0.4701], ["N", 0.5, 0.3333, 0.4701], ["N", 0.6667, 0.6667, 0.4701], ["N", 0.8333, 1.0, 0.4701], ["N", 0.6667, 0.1667, 0.4701], ["N", 0.8333, 0.5, 0.4701], ["N", 0.0, 0.8333, 0.4701], ["N", 1.0, 0.3333, 0.4701], ["Ga", 0.1667, 0.6667, 0.4287], ["Ga", 0.3333, 1.0, 0.4287], ["Ga", 0.1667, 0.1667, 0.4287], ["Ga", 0.3333, 0.5, 0.4287], ["Ga", 0.5, 0.8333, 0.4287], ["Ga", 0.5, 0.3333, 0.4287], ["Ga", 0.6667, 0.6667, 0.4287], ["Ga", 0.8333, 1.0, 0.4287], ["Ga", 0.6667, 0.1667, 0.4287], ["Ga", 0.8333, 0.5, 0.4287], ["Ga", 0.0, 0.8333, 0.4287], ["Ga", 1.0, 0.3333, 0.4287], ["N", 0.0, 0.5, 0.4151], ["N", 0.1667, 0.8333, 0.4151], ["N", 0.0, 0.0, 0.4151], ["N", 0.1667, 0.3333, 0.4151], ["N", 0.3333, 0.6667, 0.4151], ["N", 0.3333, 0.1667, 0.4151], ["N", 0.5, 0.5, 0.4151], ["N", 0.6667, 0.8333, 0.4151], ["N", 0.5, 0.0, 0.4151], ["N", 0.6667, 0.3333, 0.4151], ["N", 0.8333, 0.6667, 0.4151], ["N", 0.8333, 0.1667, 0.4151], ["Ga", 0.0, 0.5, 0.3737], ["Ga", 0.1667, 0.8333, 0.3737], ["Ga", 0.0, 0.0, 0.3737], ["Ga", 0.1667, 0.3333, 0.3737], ["Ga", 0.3333, 0.6667, 0.3737], ["Ga", 0.3333, 0.1667, 0.3737], ["Ga", 0.5, 0.5, 0.3737], ["Ga", 0.6667, 0.8333, 0.3737], ["Ga", 0.5, 0.0, 0.3737], ["Ga", 0.6667, 0.3333, 0.3737], ["Ga", 0.8333, 0.6667, 0.3737], ["Ga", 0.8333, 0.1667, 0.3737], ["N", 0.1667, 0.6667, 0.3602], ["N", 0.3333, 1.0, 0.3602], ["N", 0.1667, 0.1667, 0.3602], ["N", 0.3333, 0.5, 0.3602], ["N", 0.5, 0.8333, 0.3602], ["N", 0.5, 0.3333, 0.3602], ["N", 0.6667, 0.6667, 0.3602], ["N", 0.8333, 1.0, 0.3602], ["N", 0.6667, 0.1667, 0.3602], ["N", 0.8333, 0.5, 0.3602], ["N", 0.0, 0.8333, 0.3602], ["N", 1.0, 0.3333, 0.3602], ["H", 0.3333, 1.0, 0.3386], ["H", 0.1667, 0.1667, 0.3386], ["H", 0.3333, 0.5, 0.3386], ["H", 0.5, 0.8333, 0.3386], ["H", 0.6667, 0.6667, 0.3386], ["H", 0.6667, 0.1667, 0.3386], ["H", 0.8333, 0.5, 0.3386], ["H", 0.0, 0.8333, 0.3386], ["H", 1.0, 0.3333, 0.3386], ["Ga", 0.9997, 0.5013, 0.0005], ["Ga", 0.1571, 0.8235, 0.997], ["Ga", 0.9989, 0.0004, 0.0028], ["Ga", 0.1727, 0.3319, 0.9989], ["Ga", 0.3334, 0.6591, 0.9989], ["Ga", 0.3339, 0.1624, 0.0028], ["Ga", 0.5011, 0.4977, 0.9993], ["Ga", 0.6663, 0.84, 0.9989], ["Ga", 0.4978, 0.9985, 0.0002], ["Ga", 0.6694, 0.3333, 0.9993], ["Ga", 0.8276, 0.6629, 0.9994], ["Ga", 0.8347, 0.1712, 0.0024], ["N", 0.1693, 0.6653, 0.0126], ["N", 0.3267, 0.9897, 0.0131], ["N", 0.1682, 0.1658, 0.0147], ["N", 0.3358, 0.4962, 0.0139], ["N", 0.4969, 0.8309, 0.0126], ["N", 0.5027, 0.3318, 0.0132], ["N", 0.6644, 0.6705, 0.0121], ["N", 0.8316, 0.0016, 0.0145], ["N", 0.6642, 0.1661, 0.0137], ["N", 0.8311, 0.4991, 0.0144], ["N", 0.9957, 0.8298, 0.0128], ["N", 0.0068, 0.3361, 0.0131], ["Ga", 0.1676, 0.667, 0.0543], ["Ga", 0.3318, 0.9973, 0.0547], ["Ga", 0.167, 0.1675, 0.0556], ["Ga", 0.3336, 0.4995, 0.0548], ["Ga", 0.4995, 0.8325, 0.0544], ["Ga", 0.5012, 0.3339, 0.0549], ["Ga", 0.6665, 0.6675, 0.0542], ["Ga", 0.8326, 0.9997, 0.0555], ["Ga", 0.6659, 0.1669, 0.0552], ["Ga", 0.8329, 0.4998, 0.0551], ["Ga", 0.9999, 0.8322, 0.0546], ["Ga", 0.0021, 0.3345, 0.0548], ["N", 0.0, 0.5, 0.0685], ["N", 0.1667, 0.8333, 0.0685], ["N", 0.0, 0.0, 0.0685], ["N", 0.1667, 0.3333, 0.0685], ["N", 0.3333, 0.6667, 0.0685], ["N", 0.3333, 0.1667, 0.0685], ["N", 0.5, 0.5, 0.0685], ["N", 0.6667, 0.8333, 0.0685], ["N", 0.5, 0.0, 0.0685], ["N", 0.6667, 0.3333, 0.0685], ["N", 0.8333, 0.6667, 0.0685], ["N", 0.8333, 0.1667, 0.0685], ["Ga", 0.0, 0.5, 0.1099], ["Ga", 0.1667, 0.8333, 0.1099], ["Ga", 0.0, 0.0, 0.1099], ["Ga", 0.1667, 0.3333, 0.1099], ["Ga", 0.3333, 0.6667, 0.1099], ["Ga", 0.3333, 0.1667, 0.1099], ["Ga", 0.5, 0.5, 0.1099], ["Ga", 0.6667, 0.8333, 0.1099], ["Ga", 0.5, 0.0, 0.1099], ["Ga", 0.6667, 0.3333, 0.1099], ["Ga", 0.8333, 0.6667, 0.1099], ["Ga", 0.8333, 0.1667, 0.1099], ["N", 0.1667, 0.6667, 0.1234], ["N", 0.3333, 1.0, 0.1234], ["N", 0.1667, 0.1667, 0.1234], ["N", 0.3333, 0.5, 0.1234], ["N", 0.5, 0.8333, 0.1234], ["N", 0.5, 0.3333, 0.1234], ["N", 0.6667, 0.6667, 0.1234], ["N", 0.8333, 1.0, 0.1234], ["N", 0.6667, 0.1667, 0.1234], ["N", 0.8333, 0.5, 0.1234], ["N", 0.0, 0.8333, 0.1234], ["N", 1.0, 0.3333, 0.1234], ["Ga", 0.1667, 0.6667, 0.1648], ["Ga", 0.3333, 1.0, 0.1648], ["Ga", 0.1667, 0.1667, 0.1648], ["Ga", 0.3333, 0.5, 0.1648], ["Ga", 0.5, 0.8333, 0.1648], ["Ga", 0.5, 0.3333, 0.1648], ["Ga", 0.6667, 0.6667, 0.1648], ["Ga", 0.8333, 1.0, 0.1648], ["Ga", 0.6667, 0.1667, 0.1648], ["Ga", 0.8333, 0.5, 0.1648], ["Ga", 0.0, 0.8333, 0.1648], ["Ga", 1.0, 0.3333, 0.1648], ["N", 0.0, 0.5, 0.1784], ["N", 0.1667, 0.8333, 0.1784], ["N", 0.0, 0.0, 0.1784], ["N", 0.1667, 0.3333, 0.1784], ["N", 0.3333, 0.6667, 0.1784], ["N", 0.3333, 0.1667, 0.1784], ["N", 0.5, 0.5, 0.1784], ["N", 0.6667, 0.8333, 0.1784], ["N", 0.5, 0.0, 0.1784], ["N", 0.6667, 0.3333, 0.1784], ["N", 0.8333, 0.6667, 0.1784], ["N", 0.8333, 0.1667, 0.1784], ["Ga", 0.0, 0.5, 0.2197], ["Ga", 0.1667, 0.8333, 0.2197], ["Ga", 0.0, 0.0, 0.2197], ["Ga", 0.1667, 0.3333, 0.2197], ["Ga", 0.3333, 0.6667, 0.2197], ["Ga", 0.3333, 0.1667, 0.2197], ["Ga", 0.5, 0.5, 0.2197], ["Ga", 0.6667, 0.8333, 0.2197], ["Ga", 0.5, 0.0, 0.2197], ["Ga", 0.6667, 0.3333, 0.2197], ["Ga", 0.8333, 0.6667, 0.2197], ["Ga", 0.8333, 0.1667, 0.2197], ["N", 0.1667, 0.6667, 0.2333], ["N", 0.3333, 1.0, 0.2333], ["N", 0.1667, 0.1667, 0.2333], ["N", 0.3333, 0.5, 0.2333], ["N", 0.5, 0.8333, 0.2333], ["N", 0.5, 0.3333, 0.2333], ["N", 0.6667, 0.6667, 0.2333], ["N", 0.8333, 1.0, 0.2333], ["N", 0.6667, 0.1667, 0.2333], ["N", 0.8333, 0.5, 0.2333], ["N", 0.0, 0.8333, 0.2333], ["N", 1.0, 0.3333, 0.2333], ["H", 0.3333, 1.0, 0.2549], ["H", 0.1667, 0.1667, 0.2549], ["H", 0.3333, 0.5, 0.2549], ["H", 0.5, 0.8333, 0.2549], ["H", 0.6667, 0.6667, 0.2549], ["H", 0.6667, 0.1667, 0.2549], ["H", 0.8333, 0.5, 0.2549], ["H", 0.0, 0.8333, 0.2549], ["H", 1.0, 0.3333, 0.2549], ["Be", 0.8207, 0.2123, 0.7535], ["O", 0.6523, 0.5624, 0.8155], ["O", 0.5277, 0.8985, 0.7177], ["Al", 0.7213, 0.1445, 0.8569], ["Al", 0.098, 0.5468, 0.8398], ["O", 0.1523, 0.3819, 0.6308], ["Al", 0.8394, 0.4546, 0.7616], ["Al", 0.337, 0.8468, 0.8418], ["O", 0.2736, 0.6683, 0.8434], ["Al", 0.1232, 0.3648, 0.6683], ["O", 0.772, 0.3514, 0.7272], ["Be", 0.6532, 0.8579, 0.8568], ["O", 0.6843, 0.9069, 0.9609], ["O", 0.1561, 0.8618, 0.7776], ["Al", 0.8983, 0.2647, 0.8082], ["Be", 0.5772, 0.8053, 0.703], ["Be", 0.8665, 0.3555, 0.8797], ["O", 0.6601, 0.4691, 0.9065], ["Al", 0.8462, 0.0131, 0.6444], ["O", 0.1831, 0.0946, 0.9162], ["O", 0.3402, 0.8876, 0.6797], ["O", 0.806, 0.6269, 0.9606], ["O", 0.4794, 0.1494, 0.9085], ["Al", 0.1719, 0.1496, 0.9488], ["O", 0.3697, 0.1335, 0.7884], ["Be", 0.8099, 0.5883, 0.8938], ["O", 0.4966, 0.0038, 0.9605], ["O", 0.9022, 0.152, 0.7376], ["Al", 0.9753, 0.7878, 0.7766], ["Al", 0.3421, 0.6651, 0.9253], ["Be", 0.557, 0.9136, 0.9456], ["O", 0.9443, 0.8079, 0.8137], ["O", 0.6283, 0.3675, 0.6312], ["O", 0.9704, 0.315, 0.6893], ["Al", 0.7806, 0.7198, 0.8314], ["Al", 0.6561, 0.4817, 0.9442], ["O", 0.6565, 0.1146, 0.7556], ["Be", 0.9064, 0.7354, 0.6608], ["Be", 0.233, 0.1996, 0.8942], ["O", 0.0115, 0.0394, 0.6316], ["O", 0.4759, 0.5149, 0.6345], ["Be", 0.5584, 0.438, 0.7643], ["Be", 0.8364, 0.8895, 0.699], ["O", 0.9843, 0.0019, 0.7153], ["Al", 0.5675, 0.8382, 0.8043], ["Al", 0.9611, 0.0611, 0.7602], ["O", 0.8976, 0.0803, 0.9148], ["Be", 0.3845, 0.996, 0.8964], ["O", 0.8262, 0.4349, 0.8264], ["O", 0.7293, 0.1467, 0.8206], ["O", 0.8232, 0.6418, 0.8621], ["Be", 0.454, 0.9703, 0.7032], ["O", 0.7151, 0.85, 0.6305], ["Be", 0.1324, 0.0386, 0.7073], ["Be", 0.0963, 0.1722, 0.8002], ["O", 0.7139, 0.8416, 0.8288], ["O", 0.5296, 0.003, 0.6314], ["O", 0.3501, 0.6206, 0.9615], ["O", 0.7028, 0.8092, 0.7185], ["Al", 0.3157, 0.2124, 0.7606], ["Be", 0.679, 0.7605, 0.6587], ["O", 0.6276, 0.87, 0.769], ["Al", 0.3314, 0.4292, 0.8845], ["Be", 0.1772, 0.779, 0.9311], ["Al", 0.8461, 0.339, 0.9465], ["O", 0.8248, 0.0175, 0.6804], ["O", 0.1203, 0.212, 0.6782], ["O", 0.8507, 0.4709, 0.6687], ["Al", 0.6669, 0.4066, 0.8157], ["O", 0.6823, 0.3389, 0.958], ["Al", 0.9797, 0.2321, 0.8966], ["O", 0.1408, 0.1463, 0.771], ["O", 0.9865, 0.5122, 0.871], ["O", 0.0636, 0.556, 0.6332], ["Be", 0.5166, 0.8686, 0.885], ["Be", 0.5282, 0.5648, 0.7962], ["Al", 0.3759, 0.8614, 0.6454], ["Be", 0.6686, 0.116, 0.6477], ["O", 0.9641, 0.4978, 0.9626], ["O", 0.3641, 0.5231, 0.9157], ["O", 0.8339, 0.6358, 0.6336], ["O", 0.9326, 0.6179, 0.9151], ["O", 0.2604, 0.5363, 0.6707], ["O", 0.5176, 0.2965, 0.8375], ["Be", 0.6023, 0.961, 0.7466], ["O", 0.4172, 0.9282, 0.8727], ["Al", 0.4713, 0.3572, 0.6455], ["Al", 0.8527, 0.0431, 0.9487], ["O", 0.4793, 0.1103, 0.7168], ["Be", 0.415, 0.6087, 0.6574], ["Be", 0.1885, 0.8744, 0.6683], ["O", 0.6013, 0.5979, 0.7644], ["Al", 0.3754, 0.2587, 0.8156], ["O", 0.6626, 0.3746, 0.7764], ["O", 0.001, 0.0426, 0.9646], ["O", 0.9012, 0.2437, 0.8658], ["Be", 0.7619, 0.4834, 0.6457], ["Al", 0.6004, 0.2297, 0.7435], ["Al", 0.8117, 0.3262, 0.6907], ["O", 0.2327, 0.8761, 0.6322], ["O", 0.316, 0.1339, 0.964], ["O", 0.466, 0.6551, 0.8092], ["O", 0.8947, 0.3399, 0.7743], ["O", 0.4198, 0.3799, 0.7864], ["O", 0.3901, 0.307, 0.8854], ["O", 0.6685, 0.984, 0.8731], ["O", 0.9042, 0.6277, 0.7605], ["O", 0.4889, 0.8309, 0.9187], ["O", 0.8175, 0.7882, 0.6732], ["Al", 0.5531, 0.3018, 0.885], ["Be", 0.0807, 0.8094, 0.8234], ["O", 0.9261, 0.3571, 0.9131], ["O", 0.2886, 0.9195, 0.9214], ["Be", 0.9034, 0.5675, 0.8461], ["O", 0.947, 0.1395, 0.7945], ["O", 0.3508, 0.6955, 0.6307], ["O", 0.2358, 0.9229, 0.8311], ["O", 0.1792, 0.0085, 0.6777], ["O", 0.6768, 0.1811, 0.6751], ["Be", 0.9961, 0.5929, 0.6582], ["O", 0.2207, 0.3256, 0.9604], ["Al", 0.9563, 0.1472, 0.702], ["O", 0.5068, 0.4808, 0.9595], ["Be", 0.9503, 0.6349, 0.9492], ["Be", 0.2041, 0.5548, 0.64], ["O", 0.0403, 0.7372, 0.6702], ["O", 0.3254, 0.4741, 0.8499], ["Al", 0.4124, 0.2194, 0.7076], ["O", 0.6987, 0.2784, 0.8752], ["O", 0.3169, 0.2078, 0.6309], ["O", 0.4366, 0.8996, 0.8086], ["O", 0.1005, 0.7702, 0.9596], ["O", 0.1811, 0.6505, 0.9165], ["O", 0.1556, 0.2875, 0.8889], ["O", 0.0748, 0.3916, 0.8236], ["O", 0.0443, 0.6618, 0.829], ["O", 0.2532, 0.1428, 0.7254], ["Al", 0.3973, 0.0695, 0.941], ["Al", 0.1662, 0.1197, 0.6536], ["Be", 0.3598, 0.476, 0.9489], ["O", 0.4516, 0.3301, 0.6804], ["Be", 0.1962, 0.3651, 0.8336], ["Be", 0.4018, 0.6346, 0.8417], ["O", 0.8079, 0.1403, 0.6308], ["O", 0.5408, 0.7262, 0.6736], ["O", 0.8415, 0.1909, 0.9629], ["O", 0.5072, 0.7408, 0.8653], ["Al", 0.7014, 0.7709, 0.754], ["O", 0.2061, 0.2343, 0.8238], ["Al", 0.3088, 0.9561, 0.7961], ["O", 0.4896, 0.3154, 0.7403], ["O", 0.8817, 0.8744, 0.7642], ["Be", 0.029, 0.5599, 0.9036]]}, "structure_after_r2scan": {"lattice_angstrom": [[9.567, 5.524, 0.0], [-9.567, 5.524, 0.0], [0.0, 0.0, 47.275]], "sites_fractional": [["Ga", 0.009, 0.5084, 0.5955], ["Ga", 0.1761, 0.8398, 0.5955], ["Ga", 0.0039, 0.0054, 0.5924], ["Ga", 0.1647, 0.3383, 0.594], ["Ga", 0.3399, 0.6753, 0.5911], ["Ga", 0.3317, 0.1716, 0.5924], ["Ga", 0.4971, 0.5079, 0.5952], ["Ga", 0.6728, 0.8369, 0.5933], ["Ga", 0.5073, 0.0075, 0.593], ["Ga", 0.6629, 0.3406, 0.593], ["Ga", 0.8352, 0.6663, 0.5957], ["Ga", 0.834, 0.1707, 0.5928], ["N", 0.1712, 0.6738, 0.5796], ["N", 0.3392, 0.0081, 0.58], ["N", 0.1668, 0.173, 0.5794], ["N", 0.333, 0.5044, 0.5797], ["N", 0.5083, 0.8406, 0.5794], ["N", 0.4971, 0.3406, 0.5799], ["N", 0.669, 0.6671, 0.581], ["N", 0.8371, 0.0042, 0.5792], ["N", 0.6689, 0.176, 0.5802], ["N", 0.838, 0.5023, 0.5811], ["N", 0.004, 0.8354, 0.5822], ["N", 0.9989, 0.3384, 0.5802], ["Ga", 0.1666, 0.6674, 0.5386], ["Ga", 0.3339, 0.0007, 0.5388], ["Ga", 0.1666, 0.168, 0.5383], ["Ga", 0.3335, 0.5, 0.5386], ["Ga", 0.5015, 0.8344, 0.5382], ["Ga", 0.4994, 0.3346, 0.5386], ["Ga", 0.6669, 0.666, 0.5392], ["Ga", 0.8337, 0.0004, 0.5383], ["Ga", 0.667, 0.1681, 0.5386], ["Ga", 0.8348, 0.5004, 0.5393], ["Ga", 0.0006, 0.8329, 0.5396], ["Ga", 0.9999, 0.3345, 0.5389], ["N", 0.0, 0.5, 0.525], ["N", 0.1667, 0.8333, 0.525], ["N", 0.0, 0.0, 0.525], ["N", 0.1667, 0.3333, 0.525], ["N", 0.3333, 0.6667, 0.525], ["N", 0.3333, 0.1667, 0.525], ["N", 0.5, 0.5, 0.525], ["N", 0.6667, 0.8333, 0.525], ["N", 0.5, 0.0, 0.525], ["N", 0.6667, 0.3333, 0.525], ["N", 0.8333, 0.6667, 0.525], ["N", 0.8333, 0.1667, 0.525], ["Ga", 0.0, 0.5, 0.4836], ["Ga", 0.1667, 0.8333, 0.4836], ["Ga", 0.0, 0.0, 0.4836], ["Ga", 0.1667, 0.3333, 0.4836], ["Ga", 0.3333, 0.6667, 0.4836], ["Ga", 0.3333, 0.1667, 0.4836], ["Ga", 0.5, 0.5, 0.4836], ["Ga", 0.6667, 0.8333, 0.4836], ["Ga", 0.5, 0.0, 0.4836], ["Ga", 0.6667, 0.3333, 0.4836], ["Ga", 0.8333, 0.6667, 0.4836], ["Ga", 0.8333, 0.1667, 0.4836], ["N", 0.1667, 0.6667, 0.4701], ["N", 0.3333, 1.0, 0.4701], ["N", 0.1667, 0.1667, 0.4701], ["N", 0.3333, 0.5, 0.4701], ["N", 0.5, 0.8333, 0.4701], ["N", 0.5, 0.3333, 0.4701], ["N", 0.6667, 0.6667, 0.4701], ["N", 0.8333, 1.0, 0.4701], ["N", 0.6667, 0.1667, 0.4701], ["N", 0.8333, 0.5, 0.4701], ["N", 0.0, 0.8333, 0.4701], ["N", 1.0, 0.3333, 0.4701], ["Ga", 0.1667, 0.6667, 0.4287], ["Ga", 0.3333, 1.0, 0.4287], ["Ga", 0.1667, 0.1667, 0.4287], ["Ga", 0.3333, 0.5, 0.4287], ["Ga", 0.5, 0.8333, 0.4287], ["Ga", 0.5, 0.3333, 0.4287], ["Ga", 0.6667, 0.6667, 0.4287], ["Ga", 0.8333, 1.0, 0.4287], ["Ga", 0.6667, 0.1667, 0.4287], ["Ga", 0.8333, 0.5, 0.4287], ["Ga", 0.0, 0.8333, 0.4287], ["Ga", 1.0, 0.3333, 0.4287], ["N", 0.0, 0.5, 0.4151], ["N", 0.1667, 0.8333, 0.4151], ["N", 0.0, 0.0, 0.4151], ["N", 0.1667, 0.3333, 0.4151], ["N", 0.3333, 0.6667, 0.4151], ["N", 0.3333, 0.1667, 0.4151], ["N", 0.5, 0.5, 0.4151], ["N", 0.6667, 0.8333, 0.4151], ["N", 0.5, 0.0, 0.4151], ["N", 0.6667, 0.3333, 0.4151], ["N", 0.8333, 0.6667, 0.4151], ["N", 0.8333, 0.1667, 0.4151], ["Ga", 0.0, 0.5, 0.3737], ["Ga", 0.1667, 0.8333, 0.3737], ["Ga", 0.0, 0.0, 0.3737], ["Ga", 0.1667, 0.3333, 0.3737], ["Ga", 0.3333, 0.6667, 0.3737], ["Ga", 0.3333, 0.1667, 0.3737], ["Ga", 0.5, 0.5, 0.3737], ["Ga", 0.6667, 0.8333, 0.3737], ["Ga", 0.5, 0.0, 0.3737], ["Ga", 0.6667, 0.3333, 0.3737], ["Ga", 0.8333, 0.6667, 0.3737], ["Ga", 0.8333, 0.1667, 0.3737], ["N", 0.1667, 0.6667, 0.3602], ["N", 0.3333, 1.0, 0.3602], ["N", 0.1667, 0.1667, 0.3602], ["N", 0.3333, 0.5, 0.3602], ["N", 0.5, 0.8333, 0.3602], ["N", 0.5, 0.3333, 0.3602], ["N", 0.6667, 0.6667, 0.3602], ["N", 0.8333, 1.0, 0.3602], ["N", 0.6667, 0.1667, 0.3602], ["N", 0.8333, 0.5, 0.3602], ["N", 0.0, 0.8333, 0.3602], ["N", 1.0, 0.3333, 0.3602], ["H", 0.3333, 1.0, 0.3386], ["H", 0.1667, 0.1667, 0.3386], ["H", 0.3333, 0.5, 0.3386], ["H", 0.5, 0.8333, 0.3386], ["H", 0.6667, 0.6667, 0.3386], ["H", 0.6667, 0.1667, 0.3386], ["H", 0.8333, 0.5, 0.3386], ["H", 0.0, 0.8333, 0.3386], ["H", 1.0, 0.3333, 0.3386], ["Ga", 0.9985, 0.4987, 0.0007], ["Ga", 0.1582, 0.8218, 0.996], ["Ga", 0.9986, 0.996, 0.0036], ["Ga", 0.1708, 0.33, 0.9995], ["Ga", 0.3337, 0.657, 0.9995], ["Ga", 0.3265, 0.1561, 0.9993], ["Ga", 0.4992, 0.4934, 0.9988], ["Ga", 0.6655, 0.8367, 0.9988], ["Ga", 0.4939, 0.993, 0.9989], ["Ga", 0.666, 0.3281, 0.9994], ["Ga", 0.8266, 0.6589, 0.9989], ["Ga", 0.8314, 0.1676, 0.0031], ["N", 0.1685, 0.6631, 0.0125], ["N", 0.3246, 0.989, 0.0124], ["N", 0.1666, 0.1637, 0.0147], ["N", 0.3353, 0.4928, 0.0141], ["N", 0.4976, 0.8274, 0.0132], ["N", 0.4974, 0.3252, 0.0122], ["N", 0.6634, 0.6666, 0.0117], ["N", 0.8301, 0.9986, 0.0146], ["N", 0.6614, 0.1623, 0.0138], ["N", 0.8288, 0.4954, 0.0144], ["N", 0.9951, 0.825, 0.0127], ["N", 0.0041, 0.3331, 0.0133], ["Ga", 0.1676, 0.6672, 0.0541], ["Ga", 0.3316, 0.9978, 0.0539], ["Ga", 0.1677, 0.1675, 0.0553], ["Ga", 0.3338, 0.4992, 0.0548], ["Ga", 0.4998, 0.8326, 0.0544], ["Ga", 0.4996, 0.3321, 0.0541], ["Ga", 0.6662, 0.667, 0.054], ["Ga", 0.8322, 0.9993, 0.0556], ["Ga", 0.6649, 0.1662, 0.055], ["Ga", 0.8324, 0.4994, 0.055], ["Ga", 0.9999, 0.8311, 0.0544], ["Ga", 0.0018, 0.3342, 0.0549], ["N", 0.0, 0.5, 0.0685], ["N", 0.1667, 0.8333, 0.0685], ["N", 0.0, 0.0, 0.0685], ["N", 0.1667, 0.3333, 0.0685], ["N", 0.3333, 0.6667, 0.0685], ["N", 0.3333, 0.1667, 0.0685], ["N", 0.5, 0.5, 0.0685], ["N", 0.6667, 0.8333, 0.0685], ["N", 0.5, 0.0, 0.0685], ["N", 0.6667, 0.3333, 0.0685], ["N", 0.8333, 0.6667, 0.0685], ["N", 0.8333, 0.1667, 0.0685], ["Ga", 0.0, 0.5, 0.1099], ["Ga", 0.1667, 0.8333, 0.1099], ["Ga", 0.0, 0.0, 0.1099], ["Ga", 0.1667, 0.3333, 0.1099], ["Ga", 0.3333, 0.6667, 0.1099], ["Ga", 0.3333, 0.1667, 0.1099], ["Ga", 0.5, 0.5, 0.1099], ["Ga", 0.6667, 0.8333, 0.1099], ["Ga", 0.5, 0.0, 0.1099], ["Ga", 0.6667, 0.3333, 0.1099], ["Ga", 0.8333, 0.6667, 0.1099], ["Ga", 0.8333, 0.1667, 0.1099], ["N", 0.1667, 0.6667, 0.1234], ["N", 0.3333, 1.0, 0.1234], ["N", 0.1667, 0.1667, 0.1234], ["N", 0.3333, 0.5, 0.1234], ["N", 0.5, 0.8333, 0.1234], ["N", 0.5, 0.3333, 0.1234], ["N", 0.6667, 0.6667, 0.1234], ["N", 0.8333, 1.0, 0.1234], ["N", 0.6667, 0.1667, 0.1234], ["N", 0.8333, 0.5, 0.1234], ["N", 0.0, 0.8333, 0.1234], ["N", 1.0, 0.3333, 0.1234], ["Ga", 0.1667, 0.6667, 0.1648], ["Ga", 0.3333, 1.0, 0.1648], ["Ga", 0.1667, 0.1667, 0.1648], ["Ga", 0.3333, 0.5, 0.1648], ["Ga", 0.5, 0.8333, 0.1648], ["Ga", 0.5, 0.3333, 0.1648], ["Ga", 0.6667, 0.6667, 0.1648], ["Ga", 0.8333, 1.0, 0.1648], ["Ga", 0.6667, 0.1667, 0.1648], ["Ga", 0.8333, 0.5, 0.1648], ["Ga", 0.0, 0.8333, 0.1648], ["Ga", 1.0, 0.3333, 0.1648], ["N", 0.0, 0.5, 0.1784], ["N", 0.1667, 0.8333, 0.1784], ["N", 0.0, 0.0, 0.1784], ["N", 0.1667, 0.3333, 0.1784], ["N", 0.3333, 0.6667, 0.1784], ["N", 0.3333, 0.1667, 0.1784], ["N", 0.5, 0.5, 0.1784], ["N", 0.6667, 0.8333, 0.1784], ["N", 0.5, 0.0, 0.1784], ["N", 0.6667, 0.3333, 0.1784], ["N", 0.8333, 0.6667, 0.1784], ["N", 0.8333, 0.1667, 0.1784], ["Ga", 0.0, 0.5, 0.2197], ["Ga", 0.1667, 0.8333, 0.2197], ["Ga", 0.0, 0.0, 0.2197], ["Ga", 0.1667, 0.3333, 0.2197], ["Ga", 0.3333, 0.6667, 0.2197], ["Ga", 0.3333, 0.1667, 0.2197], ["Ga", 0.5, 0.5, 0.2197], ["Ga", 0.6667, 0.8333, 0.2197], ["Ga", 0.5, 0.0, 0.2197], ["Ga", 0.6667, 0.3333, 0.2197], ["Ga", 0.8333, 0.6667, 0.2197], ["Ga", 0.8333, 0.1667, 0.2197], ["N", 0.1667, 0.6667, 0.2333], ["N", 0.3333, 1.0, 0.2333], ["N", 0.1667, 0.1667, 0.2333], ["N", 0.3333, 0.5, 0.2333], ["N", 0.5, 0.8333, 0.2333], ["N", 0.5, 0.3333, 0.2333], ["N", 0.6667, 0.6667, 0.2333], ["N", 0.8333, 1.0, 0.2333], ["N", 0.6667, 0.1667, 0.2333], ["N", 0.8333, 0.5, 0.2333], ["N", 0.0, 0.8333, 0.2333], ["N", 1.0, 0.3333, 0.2333], ["H", 0.3333, 1.0, 0.2549], ["H", 0.1667, 0.1667, 0.2549], ["H", 0.3333, 0.5, 0.2549], ["H", 0.5, 0.8333, 0.2549], ["H", 0.6667, 0.6667, 0.2549], ["H", 0.6667, 0.1667, 0.2549], ["H", 0.8333, 0.5, 0.2549], ["H", 0.0, 0.8333, 0.2549], ["H", 1.0, 0.3333, 0.2549], ["Be", 0.8203, 0.1936, 0.7546], ["O", 0.6565, 0.5508, 0.8162], ["O", 0.5249, 0.8805, 0.7193], ["Al", 0.7145, 0.1021, 0.8596], ["Al", 0.0954, 0.5177, 0.8401], ["O", 0.1543, 0.3746, 0.6313], ["Al", 0.8429, 0.4331, 0.7649], ["Al", 0.3346, 0.8191, 0.8409], ["O", 0.2748, 0.6395, 0.8418], ["Al", 0.1263, 0.3563, 0.6691], ["O", 0.7776, 0.3342, 0.7295], ["Be", 0.642, 0.8054, 0.8606], ["O", 0.6868, 0.8966, 0.9593], ["O", 0.17, 0.8573, 0.775], ["Al", 0.8925, 0.2217, 0.8098], ["Be", 0.5783, 0.7917, 0.7043], ["Be", 0.8527, 0.3278, 0.8796], ["O", 0.67, 0.4546, 0.9061], ["Al", 0.8493, 0.0082, 0.6452], ["O", 0.2044, 0.1325, 0.9132], ["O", 0.3403, 0.8755, 0.6804], ["O", 0.8023, 0.6177, 0.9602], ["O", 0.4491, 0.1304, 0.9019], ["Al", 0.1338, 0.1542, 0.9451], ["O", 0.3707, 0.1231, 0.7914], ["Be", 0.8153, 0.5776, 0.894], ["O", 0.4848, 0.9732, 0.9612], ["O", 0.9059, 0.1392, 0.7385], ["Al", 0.9886, 0.773, 0.7764], ["Al", 0.333, 0.651, 0.9269], ["Be", 0.5486, 0.8969, 0.9471], ["O", 0.9523, 0.79, 0.8136], ["O", 0.6305, 0.3607, 0.6317], ["O", 0.9743, 0.3064, 0.6902], ["Al", 0.7901, 0.7054, 0.832], ["Al", 0.6529, 0.4709, 0.9436], ["O", 0.6555, 0.0972, 0.7568], ["Be", 0.9088, 0.7261, 0.6615], ["Be", 0.2584, 0.2454, 0.8912], ["O", 0.0141, 0.0341, 0.6321], ["O", 0.4762, 0.5054, 0.6353], ["Be", 0.562, 0.4244, 0.7654], ["Be", 0.8398, 0.8797, 0.6998], ["O", 0.9887, 0.9926, 0.7164], ["Al", 0.5959, 0.8559, 0.8062], ["Al", 0.9674, 0.0427, 0.7594], ["O", 0.9725, 0.1288, 0.923], ["Be", 0.3751, 0.9705, 0.8943], ["O", 0.8164, 0.4082, 0.8284], ["O", 0.7232, 0.0869, 0.8229], ["O", 0.8313, 0.6273, 0.8623], ["Be", 0.4504, 0.9525, 0.705], ["O", 0.7179, 0.8449, 0.6312], ["Be", 0.137, 0.0282, 0.7083], ["Be", 0.0941, 0.1442, 0.8015], ["O", 0.7219, 0.8223, 0.8332], ["O", 0.5305, 0.9978, 0.632], ["O", 0.3494, 0.6134, 0.9625], ["O", 0.7065, 0.7984, 0.7192], ["Al", 0.3199, 0.1989, 0.7624], ["Be", 0.6826, 0.754, 0.6594], ["O", 0.6467, 0.8668, 0.7703], ["Al", 0.3879, 0.4863, 0.8799], ["Be", 0.1595, 0.7641, 0.9285], ["Al", 0.8418, 0.3329, 0.9471], ["O", 0.8298, 0.0096, 0.6812], ["O", 0.1246, 0.204, 0.6789], ["O", 0.852, 0.4631, 0.6701], ["Al", 0.6646, 0.3921, 0.8165], ["O", 0.6814, 0.3331, 0.9583], ["Al", 0.0062, 0.2532, 0.8975], ["O", 0.145, 0.1367, 0.7716], ["O", 0.9817, 0.4855, 0.8711], ["O", 0.0641, 0.5471, 0.6338], ["Be", 0.5113, 0.8518, 0.8885], ["Be", 0.5408, 0.5644, 0.7964], ["Al", 0.377, 0.8547, 0.6459], ["Be", 0.6708, 0.111, 0.6483], ["O", 0.9616, 0.4908, 0.9628], ["O", 0.3599, 0.5145, 0.9161], ["O", 0.8365, 0.6273, 0.6341], ["O", 0.9402, 0.615, 0.9151], ["O", 0.2621, 0.5282, 0.6711], ["O", 0.5173, 0.2854, 0.8393], ["Be", 0.605, 0.9451, 0.7477], ["O", 0.4134, 0.8937, 0.8728], ["Al", 0.473, 0.3479, 0.6465], ["Al", 0.852, 0.0413, 0.9501], ["O", 0.4822, 0.0966, 0.7175], ["Be", 0.4172, 0.599, 0.6586], ["Be", 0.1895, 0.8644, 0.6694], ["O", 0.6091, 0.5858, 0.7647], ["Al", 0.3729, 0.2548, 0.8179], ["O", 0.6644, 0.3589, 0.778], ["O", 0.9893, 0.0246, 0.9657], ["O", 0.8888, 0.2079, 0.8702], ["Be", 0.7643, 0.4749, 0.6466], ["Al", 0.6026, 0.2138, 0.7446], ["Al", 0.8159, 0.3179, 0.6922], ["O", 0.2341, 0.8689, 0.6325], ["O", 0.2788, 0.1197, 0.9614], ["O", 0.4876, 0.665, 0.808], ["O", 0.8883, 0.3103, 0.7778], ["O", 0.4224, 0.3684, 0.7874], ["O", 0.415, 0.3398, 0.8849], ["O", 0.6587, 0.9373, 0.8758], ["O", 0.9178, 0.607, 0.7631], ["O", 0.4803, 0.8146, 0.9198], ["O", 0.8203, 0.7795, 0.6737], ["Al", 0.5504, 0.29, 0.8812], ["Be", 0.0771, 0.7816, 0.8262], ["O", 0.9276, 0.3548, 0.9139], ["O", 0.2536, 0.9062, 0.9155], ["Be", 0.9017, 0.542, 0.8468], ["O", 0.9423, 0.1039, 0.7952], ["O", 0.3512, 0.6889, 0.631], ["O", 0.2318, 0.8941, 0.8315], ["O", 0.1805, 0.9985, 0.6783], ["O", 0.6817, 0.1763, 0.6756], ["Be", 0.9983, 0.5829, 0.6594], ["O", 0.2082, 0.3263, 0.9605], ["Al", 0.9607, 0.1388, 0.703], ["O", 0.5026, 0.4704, 0.959], ["Be", 0.9478, 0.6267, 0.9494], ["Be", 0.206, 0.5467, 0.6405], ["O", 0.0423, 0.7275, 0.671], ["O", 0.3424, 0.4492, 0.8426], ["Al", 0.4169, 0.208, 0.7088], ["O", 0.6875, 0.2407, 0.8755], ["O", 0.3185, 0.2001, 0.6315], ["O", 0.4415, 0.8898, 0.8095], ["O", 0.097, 0.7628, 0.959], ["O", 0.1767, 0.6375, 0.9162], ["O", 0.173, 0.3185, 0.8826], ["O", 0.0642, 0.3543, 0.8268], ["O", 0.0429, 0.6335, 0.829], ["O", 0.258, 0.13, 0.7266], ["Al", 0.3153, 0.0762, 0.9278], ["Al", 0.1685, 0.1105, 0.6543], ["Be", 0.3569, 0.4685, 0.9487], ["O", 0.4546, 0.3175, 0.6813], ["Be", 0.1865, 0.3282, 0.8395], ["Be", 0.3972, 0.6038, 0.8352], ["O", 0.8089, 0.1334, 0.6312], ["O", 0.5438, 0.7164, 0.6744], ["O", 0.8328, 0.1826, 0.9632], ["O", 0.4983, 0.6724, 0.8691], ["Al", 0.7096, 0.7593, 0.7547], ["O", 0.1958, 0.1985, 0.8267], ["Al", 0.3108, 0.944, 0.797], ["O", 0.4948, 0.3019, 0.7415], ["O", 0.8914, 0.8551, 0.7636], ["Be", 0.023, 0.5389, 0.9043]]}, "definitions": "The barrier for holes is the channel's valence edge less the insulator's, and that for electrons is the insulator's conduction edge less the channel's. By our own rule, the glass's valence edge passes over one filled level for every 20 anions, which in oxides usually puts it 0.2 to 0.7 eV under the highest, and with nitrogen can put it further. Its conduction edge passes over up to as many empty levels that are spread over fewer than ten atoms.", "run_times": ["r²SCAN and HSE06 on the channel's crystal (4 atoms): 11 s on 16 vCPUs (Intel Xeon).", "melt, quench and vibrations of the glass with PET-MAD, 6 runs (135 atoms): 2,128 to 3,064 s each on 4 vCPUs (AMD EPYC).", "r²SCAN relaxation of the glass in the DFT code, 6 runs (135 atoms): 170 to 282 s each on 16 vCPUs (AMD EPYC, Intel Xeon).", "levels of the glass in the DFT code, once with HSE06 and twice with dielectric-dependent PBE0, 6 runs (135 atoms): 142 to 281 s each on 16 vCPUs (AMD EPYC, Intel Xeon).", "melt and quench of the insulator on the channel with PET-MAD, 10 runs (321 atoms): 1,097 to 2,917 s each on 16 vCPUs (AMD EPYC, Intel Xeon).", "r²SCAN relaxation of the stack in the DFT code, 10 runs (411 atoms): 335 to 774 s each on 16 vCPUs (AMD EPYC, Intel Xeon)."]}